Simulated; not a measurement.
{"formula": "RuP4", "space_group": "P-1", "property": "relaxed structure and ground state", "method": {"name": "PBEsol", "program": "dft", "in_general": "The crystal is relaxed with density functional theory in a plane-wave PAW code, using PBEsol, a GGA functional, with spin. DFT starts from a learned potential's guess (PET-MAD or PET-OMat) where that lies near the starting structure, and from the starting structure too where the guess goes far. A few collinear magnetic orders are tried wherever a moment survives, and the relaxation keeps the starting symmetry unless such an order lowers it. All this is at 0 K, for perfectly ordered crystals, without zero-point energy, spin–orbit coupling, a Hubbard U or long-range dispersion forces."}, "values": {"volume_Å3_per_atom": 15.32, "density_g_per_cm3": 4.88, "formation_energy_eV_per_atom": -0.53, "band_gap_eV": 1.04, "least_direct_gap_eV": 1.24, "magnetic_order": "none"}, "structure": {"cell": {"a": 4.696, "b": 7.129, "c": 7.507, "alpha": 111.22, "beta": 90.35, "gamma": 100.41}, "sites": [["Ru", "1a", 0, 0, 0], ["Ru", "2i", 0.0591, 0.6268, 0.3282], ["P", "2i", 0.1747, 0.162, 0.7856], ["P", "2i", 0.2028, 0.7035, 0.875], ["P", "2i", 0.271, 0.4274, 0.452], ["P", "2i", 0.3398, 0.9131, 0.562], ["P", "2i", 0.3907, 0.1675, 0.2303], ["P", "2i", 0.4009, 0.6319, 0.1003]], "relaxed_in": "PBEsol", "starting_structure": "a measured one from the Crystallography Open Database", "before_relaxation": {"space_group": "P-1", "cell": {"a": 4.713, "b": 7.145, "c": 7.519, "alpha": 111.08, "beta": 90.35, "gamma": 100.48}, "sites": [["Ru", "1a", 0, 0, 0], ["Ru", "2i", 0.0583, 0.6206, 0.3286], ["P", "2i", 0.178, 0.1622, 0.7852], ["P", "2i", 0.2048, 0.7039, 0.8751], ["P", "2i", 0.2729, 0.4271, 0.4511], ["P", "2i", 0.3405, 0.9144, 0.563], ["P", "2i", 0.3914, 0.1679, 0.2315], ["P", "2i", 0.4021, 0.6317, 0.099]]}}, "measured": ["Measured at an unlisted temperature: a = 4.713 Å, b = 7.145 Å, c = 7.519 Å, α = 111.08°, β = 90.35° and γ = 100.48° (Braun and Jeitschko, Zeitschrift für anorganische und allgemeine Chemie 445, 157, 1978; COD 1534314). The relaxed volume is 0.8% smaller. In the measured cell, the relaxed fractional coordinates put every atom within 0.05 Å of its measured place."], "notes_on_the_results": {"notes": ["Relaxed RuP₄: space group P-1, 15 atoms in the primitive cell, 15.32 Å³ per atom, 4.88 g/cm³", "Neighbours: Ru1 and Ru2 have 6 P at 2.31 to 2.39 Å [RuP₆ octahedron, angles 77 to 100°]. P1, P2 and P3 have 2 P at 2.16 to 2.24 Å and 2 Ru at 2.31 to 2.39 Å. P4, P5 and P6 have 3 P at 2.16 to 2.30 Å and 1 Ru at 2.32 to 2.36 Å. The shortest Ru–Ru distance is 3.64 Å.", "Formation energy: −0.530 eV per atom, from hcp Ru (space group P6_3/mmc) and black P (space group Cmce; measured enthalpies usually start from red P or else from white P, which lies higher).", "Magnetism: no moments survive from a start with parallel spins.", "Band gap (PBEsol): 1.04 eV, indirect, from a point near k = (−0.25, 0.38, 0.27) to a point near k = (−0.19, 0.06, 0.38). At their nearest, the two edges' k-points lie 0.29 Å⁻¹ apart. The least direct gap is 1.24 eV, at a point near k = (−0.22, 0.31, 0.22). Here k is in the reciprocal axes of the conventional cell."]}, "run_times": {"this_calculation": ["PBEsol single point (15 atoms, 45 k-points, spin-polarised): 10 s on 4 vCPUs (AMD EPYC).", "PBEsol single point (15 atoms, 200 k-points): 11 s on 16 vCPUs (Intel Xeon).", "PBEsol relaxation (15 atoms, 45 k-points, 6 steps): 6 s on 16 vCPUs (AMD EPYC).", "PBEsol single point with band energies (15 atoms, 45 k-points, bands at 186 k-points): 9 s on 16 vCPUs (Intel Xeon).", "PBEsol single point with band energies, 3 runs (15 atoms, 45 k-points): from 6 s (bands at 15 k-points) to 10 s (bands at 30 k-points) on 4 vCPUs (AMD EPYC), summing to 26 s.", "Together these used 9.3 vCPU-minutes."]}}